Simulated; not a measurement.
{"formula": "ScAg6Zn5", "space_group": "Cmmm", "property": "orbital make-up of the electronic states", "method": {"name": "r²SCAN, with Löwdin's projections of the states", "program": "our DFT code", "known_error": "In our tests on 61 crystals, our DFT code and VASP agreed within 0.05 eV on a centre and 1 point on a share nine times in ten, but another choice of orbitals often changes a share by 10 to 60% of itself, and typically moves a centre by 0.1 eV, or by 0.3 for an early metal's d and 0.7 for a metal's p."}, "notes": ["Our DFT code projects the states on free atoms' orbitals, made orthogonal by Löwdin's method, and our own script averages over energy, so counts and shares are approximate.", "A shell's centre is the mean energy of the middle 80% of its filled states, over all its element's atoms, and its marks are the means around their 10% and 90% points. Its count includes its share of the bonds, so a formally empty shell has one too.", "In our tests against measurement (in arXiv:1505.05245 and arXiv:2007.11150), r²SCAN put the d states of Zn and Cd 1.6 to 3.2 eV too high.", "Energies are from the Fermi level, and states are counted down to −12 eV, or −17 for Sc 3d and Zn 3d. A shell may have gaps between its marks, so its centre is a mean and needn't be a level. Weight in a distant band can pull a mark far out, and the centre too.", "Densities of states are of both spins, and are converged to about 5%, except beside narrow peaks and in dips. Those at the Fermi level are averaged over about 0.1 eV, so beside a steep edge they take in its tail.", "The d shell of Sc is wide enough to take in part of the neighbours' states, so its weight in the filled states and at the Fermi level can be too high."], "caution": "Some of these results are doubtful; see the notes after them.", "values": {"filled_shells": {"Sc 3d": {"electrons_per_atom": 2.1, "centre_eV": -2.12, "lower_mark_eV": -6.2, "upper_mark_eV": -0.2}, "Ag 4d": {"electrons_per_atom": 9.8, "centre_eV": -5.41, "lower_mark_eV": -6.7, "upper_mark_eV": -4.5}, "Zn 3d": {"electrons_per_atom": 10.0, "centre_eV": -7.74, "lower_mark_eV": -8.1, "upper_mark_eV": -6.9}}, "states_at_the_fermi_level_per_eV_per_atom": 0.31, "mean_states_per_eV_per_atom_in_ranges_from_the_fermi_level": {"−1.5 to 0 eV": 0.33, "−0.3 to 0 eV": 0.32, "0 to 0.3 eV": 0.3, "0 to 1.5 eV": 0.37}, "shares_at_the_fermi_level_percent": {"Sc 3d": 28, "Ag 4d": 7, "Zn 3d": 1, "the rest": 64}, "states_at_the_fermi_level_per_eV_per_atom_of_its_element": {"Sc 3d": 1.05, "Ag 4d": 0.044, "Zn 3d": 0.005}}, "structure": {"cell": {"a": 4.32, "b": 12.766, "c": 7.051}, "sites": [["Sc", "2a", 0, 0, 0], ["Ag", "4l", 0, 0.5, 0.2605], ["Ag", "8n", 0, 0.1702, 0.2624], ["Zn", "2d", 0, 0, 0.5], ["Zn", "4i", 0, 0.331, 0], ["Zn", "4j", 0, 0.3381, 0.5]], "relaxed_in": "r²SCAN", "starting_structure": "a calculated one from the Alexandria database"}, "ground_state": {"method": "r²SCAN", "program": "our DFT code", "energy_above_hull_meV_per_atom": 70, "magnetic_order": "none"}, "notes_on_the_results": {"notes": ["Within 1.5 eV of the Fermi level the density of states, per eV and atom and averaged over about 0.1 eV, is highest (0.48) at +1.25 eV. Within 1.5 eV of the Fermi level it is lowest (0.28) at +0.25 eV.", "The rest of the states lies in shells that aren't named, such as most elements' outer s, or in no orbital, as between the atoms. At the Fermi level it is so large that the named shells are a poor description. Most metals' empty p shells aren't projected on, so their neighbours' counts and shares take in part of that weight.", "The remaining notes are on the crystal's structure and ground state.", "The crystal's relaxation began in space group P2/m with 12 atoms in the primitive cell, and ended within 0.03 Å of the higher symmetry of space group Cmmm."]}, "run_times": {"this_property": ["Our DFT code, r²SCAN single point with density of states (12 atoms, 405 k-points, 2,560-point k-mesh for the density of states): 68 s on 16 vCPUs (Intel Xeon)."]}}